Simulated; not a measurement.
{"formula": "W2MoSe2S4", "space_group": "P-6m2", "property": "point defect", "of": {"defect": "W vacancy"}, "method": {"name": "r²SCAN+rVV10 supercell at one k-point, searched from several starting structures in PBEsol, corrected for its size, and set against HSE06's band edges", "program": "VASP 6.6.1, with our DFT code for the band edges and the permittivity, and pydefect 0.10.1 for the correction"}, "notes": ["Charges from +2 to −4 were calculated, in a supercell of 81 atoms whose images lie 9.6 Å apart. There, at one mean-value k-point, away from Γ, VASP relaxed 39 defect structures with PBEsol, and then, with r²SCAN+rVV10, the best at each charge that the defect held. A relaxation stops, often at its first step in the second functional, once it is predicted to gain under 4 meV more in the first or 8 meV in the second, and that gain is counted. One that runs out of steps may have up to 50 meV left. The size correction (after Kumagai and Oba) uses a static permittivity of 5.1 to 14.0 by axis.", "Each charge's spin was chosen at a k-point that splits degenerate levels, and in PBEsol unless another came close there, so a higher one may be the true one.", "The remaining notes are on the crystal's structure and ground state.", "The gap in r²SCAN+rVV10 is typically 20 to 30% too narrow, by our tests."], "values": {"host_band_gap_eV": 1.48, "stable_charges": [0, -1, -3], "further_charges_may_be_stable": true, "transition_levels": [{"charges": "0/-1", "above_valence_band_eV": 0.36, "below_conduction_band_eV": 1.12}, {"charges": "-1/-3", "above_valence_band_eV": 0.89, "below_conduction_band_eV": 0.58}], "formation_energy_with_fermi_level_at_valence_band_top_eV": {"0": 4.66, "-1": 5.01, "-2": 5.95, "-3": 6.8}, "formation_energy_with_fermi_level_in_mid_gap_eV": 4.27, "growth_for_these_energies": {"favours_the_defect": "most", "chemical_potentials_from_elements_at_0_K_eV": {"W": -2.03}, "in_equilibrium_with": ["the phases into which the crystal would decompose, in its place", "elemental Se", "solid WS₂ from the Materials Project", "solid MoSe₂ from the Materials Project", "solid Mo₃Se₄S₂ from our own calculations"]}, "opposite_growth": {"chemical_potentials_from_elements_at_0_K_eV": {"W": 0.0}, "in_equilibrium_with": ["the phases into which the crystal would decompose, in its place", "elemental W"], "adds_to_formation_energy_eV": 2.03}, "unpaired_electrons": {"0": null, "-1": null, "-3": 1}, "capture_of_a_carrier": {"charge_before": -3, "captures": "hole", "zero_phonon_line_eV": 0.85, "relaxation_energy_eV": 0.03, "mean_phonon_energy_meV": null, "huang_rhys_factor": null, "classical_barrier_to_nonradiative_capture_eV": null, "emission_peak_if_radiative_eV": 0.83, "emission_width_at_300_K_eV": 0.09}}, "structure": {"cell": {"a": 3.21, "c": 19.655}, "sites": [["W", "2g", 0, 0, 0.327], ["Mo", "1c", "1/3", "2/3", 0], ["Se", "2g", 0, 0, 0.086], ["S", "2h", "1/3", "2/3", 0.2481], ["S", "2h", "1/3", "2/3", 0.4058]], "relaxed_in": "r²SCAN+rVV10", "starting_structure": "a calculated one from the Alexandria database"}, "ground_state": {"method": "r²SCAN+rVV10", "program": "our DFT code", "energy_above_hull_meV_per_atom": 20, "magnetic_order": "none"}, "notes_on_the_results": {"notes": ["Aligned by the mean electrostatic potential, HSE06's valence-band top lies 0.23 eV below r²SCAN+rVV10's, and its conduction-band bottom 0.12 eV above r²SCAN+rVV10's, whose gap is 1.13 eV with the supercell's settings. These values leave out spin–orbit coupling, which narrows the ground state's gap by 0.05 eV. Unless it is said below, a deep level stays put while those edges move, so its depth changes by that edge's shift.", "The level (−1/−3) takes more than one electron at once, but there the charge −2 lies 0.04 eV higher, so near that a negative U isn't shown.", "At a charge of −3, with one unpaired electron and 54% of the atoms' spin on seven W, its 6 nearest S (at first 2.42 Å away) move by under 0.05 Å on average. At a charge of −1, with one unpaired electron and 80% of the atoms' spin on four W, its 6 nearest S (at first 2.42 Å away) move about 0.05 Å outwards. At a charge of 0, its 6 nearest S (at first 2.42 Å away) move about 0.05 Å outwards.", "These energies put the crystal 20 meV per atom above its competing phases of other formulas, which is within the functional's error, so it is taken as level with them, which narrows the chemical potentials' range or fixes them.", "At a charge of −3 the defect can capture a hole from the valence-band top, which frees 0.85 eV. The atoms then move, by 1.3 amu^½ Å in mass-weighted distance, and give 0.03 eV to phonons, so the emission peaks at 0.83 eV. They relax too little within the cell for the phonons' energy to be told from noise, but by a classical estimate the band is 0.09 eV wide at half its height at 300 K. As it came, that energy is 29 meV, for a Huang–Rhys factor of 1.0, which is only for information. The two states' parabolas cross 6.0 eV up, which is the classical barrier to capture without light. Any error in HSE06's gap passes into these energies. This capture is at the level (−2/−3), 0.85 eV above the valence-band top and 0.62 eV below the conduction-band bottom. That isn't among the levels above, since the state at a charge of −2 misses being stable by 0.04 eV where it comes nearest. In that state, its 6 nearest S (at first 2.42 Å away) move by up to 0.2 Å outwards and 0.1 Å inwards. With so little relaxation the barrier can't be told from noise either. In our tests in GaN, this method's emission peaks were 0.15 to 0.9 eV too low.", "At a charge of −2 or above, the vacancy's holes can bond the anions around it in many ways. So further starting structures brought those anions together, or moved one towards the empty site. The most promising new structures, if any, were also relaxed in r²SCAN+rVV10, and count where it finds them clearly lower. A still lower one isn't ruled out. The spin isn't settled, since with two unpaired electrons the charge of 0 lies only about 0.04 eV higher than with none; and with three unpaired electrons the charge of −1 lies only about 0.13 eV higher than with one. Not every starting structure settled in the search for a distortion that traps a hole at a charge of −2, so a lower state at a charge of −1 may have been missed."], "on_the_method": {"known_error": "This sort of defect wasn't checked systematically, but donors' levels deeper than 0.1 eV were 0.4 eV from measured ones on average, and anion vacancies' 0.6 eV; formation energies were 0.5 eV off for Schottky and Frenkel pairs, nearly all in halides, and a like calculation of neutral oxygen vacancies was 0.8 eV off."}}, "run_times": {"this_property": ["Our DFT code, r²SCAN single point, 2 runs (9 atoms): 16 s (98 k-points) and 18 s (288 k-points) on 4 vCPUs (AMD EPYC).", "Our DFT code, r²SCAN single point with band energies, 3 runs (9 atoms, 98 k-points): from 13 s (bands at 28 k-points) to 22 s (bands at 67 k-points) on 4 vCPUs (AMD EPYC), summing to 48 s.", "Our DFT code, HSE06 single point with band energies (9 atoms, 162 k-points, bands at 1 k-point): 62 s on 16 vCPUs (Intel Xeon).", "Our DFT code, r²SCAN single point with band energies (9 atoms, 162 k-points, bands at 4 k-points): 8 s on 4 vCPUs (Intel Xeon).", "Our DFT code, r²SCAN DFPT Γ-point phonons, permittivity and Born charges with their ground state (9 atoms, 200 k-points, further k-points of its own for the field's response): 52 s on 16 vCPUs (Intel Xeon).", "pydefect, finite-size charge corrections, 34 runs: 2 to 5 s each on 4 vCPUs, summing to 95 s.", "Its runs, timed or not, include those on the perfect crystal, and any on an element, but not those behind its hull of competing phases."]}}